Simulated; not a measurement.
{"formula": "Zn2MnTaO6", "space_group": "P1", "property": "band gap and magnetic moments under pressure", "method": {"name": "r²SCAN+U (U = 1.7 eV on Mn), from cells of slightly less and more volume with the shape and atoms relaxed, at 0 K", "program": "dft", "known_error": "In our tests of r²SCAN on nine mostly stiff crystals without moments, the gap's dE/d ln V was on average 1.0 eV from the measured one and its dE/dP 7 meV per GPa, though a soft crystal's error per GPa can be many times that, and those tests say nothing of a magnet's slopes."}, "notes": ["The slopes leave out spin–orbit coupling, which can change them.", "The remaining notes are on the crystal's structure and ground state.", "In our tests on oxides, the gap in r²SCAN with a U missed measured ones by 0.5 eV on average, and was about as often too wide as too narrow.", "r²SCAN+U can choose the wrong magnetic order, or give one to a crystal that really has none."], "structure": {"cell": {"a": 5.063, "b": 5.193, "c": 5.382, "alpha": 63.14, "beta": 89.75, "gamma": 61.9}, "sites": [["Zn", "1a", 0, 0, 0], ["Zn", "1a", 0.499, 0.017, 0.459], ["Mn", "1a", 0.7733, 0.4603, 0.3181], ["Ta", "1a", 0.2698, 0.4644, 0.8115], ["O", "1a", 0.0275, 0.5798, 0.0883], ["O", "1a", 0.1905, 0.9177, 0.6325], ["O", "1a", 0.3734, 0.9916, 0.0978], ["O", "1a", 0.5442, 0.3076, 0.587], ["O", "1a", 0.6637, 0.2978, 0.1038], ["O", "1a", 0.8992, 0.5745, 0.58]], "relaxed_in": "r²SCAN+U (U = 1.7 eV on Mn)", "starting_structure": "a calculated one from the Alexandria database"}, "values": {"gap_slope_with_pressure_meV_per_GPa": -24.4, "gap_slope_with_log_volume_eV": 4.18, "least_direct_gap_slope_with_log_volume_eV": 4.24, "log_moment_slope_with_log_volume": 0.29, "hydrostatic_bulk_modulus_GPa": 171}, "ground_state": {"method": "r²SCAN+U", "program": "dft", "energy_above_hull_meV_per_atom": 56, "band_gap_eV": 1.33, "band_gap_with_spin_orbit_eV": 1.33, "magnetic_order": "antiferromagnetic"}, "notes_on_the_results": {"notes": ["With 2% less and more volume (steps of 0.02 in ln V), and the shape and atoms relaxed, in the same magnetic order, the pressure changes by +3.66 and −3.18 GPa, which is a bulk modulus of 171 GPa. Each 1% of volume changes a by 0.17%, b by 0.30% and c by 0.27%, and the angles too.", "The r²SCAN+U gap changes by −84 meV when squeezed and by +83 meV when stretched, so dE/d ln V is 4.18 eV and dE/dP is −24.4 meV per GPa.", "The least direct gap changes by −85 meV when squeezed and by +84 meV when stretched, so its dE/d ln V is 4.24 eV and its dE/dP is −24.8 meV per GPa.", "The integral of the spin density's size, which is 0.43 μB per atom, changes by −0.57% when squeezed and by +0.59% when stretched, so d ln m/d ln V is 0.29."]}, "run_times": {"this_property": ["r²SCAN+U relaxation in a fixed cell, 11 runs (20 atoms, 192 k-points, spin-polarised): from 1.8 min (4 steps) to 3.0 min (6 steps) on 16 vCPUs (AMD EPYC), summing to 27 min.", "r²SCAN+U single point with band energies, 3 runs (20 atoms, 192 k-points, bands at 96 k-points, spin-polarised): 50 to 55 s each on 16 vCPUs (AMD EPYC), summing to 2.6 min.", "Together these used 7.8 vCPU-hours."]}}